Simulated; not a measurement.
{"series": "Capture at the (+2/+1) level of N_i in wurtzite GaN, alone and with a neighbouring defect", "what_changes": "the neighbour", "about": "These values are gathered from the members' own records, and the series may have further members that aren't given here. A pair of members is compared in the methods that have both. The methods disagree on it if two put it in opposite orders, each by more than any stated margin, and it's otherwise too close to tell if one is within that margin. Signs are counted likewise. A percentage is null where the mean size is within the margin. Agreement between methods doesn't show that they're right.", "quantities": [{"quantity": "the level above the valence band, in eV", "methods_and_checks": ["DFT, in supercells of 120 to 224 sites, with the screened hybrid HSE06, r²SCAN with 1/ε∞ of exact exchange (DD-r²SCAN), the middle-range hybrid HISS and plain r²SCAN. Each has its own band edges and its own curves, along the line between the two charges' minima. A small v is a vacancy. HSE06's levels passed their lab check, missing 55 measured ones, mostly in Si, Ge and GaN, by 0.13 eV on average (10% of the gap), while HISS's and r²SCAN's failed it. HSE06's differences within a host missed by 0.14 eV, nearly their own mean size, its only three in oxides were about 0.4 eV too shallow, and no gate oxide or silicon nitride was checked."], "members": [{"member": "N_i", "note": "It's outside the gap in r²SCAN.", "HSE06": 0.34, "DD-r²SCAN": 0.44}, {"member": "H_i–N_i", "note": "Its own record has further notes. It's outside the gap in r²SCAN.", "HSE06": 0.08, "HISS": 0.25, "r²SCAN": -0.37}, {"member": "N_i–N_i", "note": "Its own record has further notes.", "HSE06": 1.79, "DD-r²SCAN": 1.94, "HISS": 2.02, "r²SCAN": 1.3}, {"member": "Al_Ga–N_i", "note": "Its own record has further notes. It's outside the gap in r²SCAN.", "DD-r²SCAN": 0.43, "HISS": 0.58}, {"member": "Si_Ga–N_i", "note": "Its own record has further notes.", "DD-r²SCAN": 1.29, "HISS": 1.36}, {"member": "S_N–N_i", "note": "Its own record has further notes. At the charge +2 the two parts aren't bonded to each other, but lie on opposite sides of one Ga. At the charge +1 the two parts aren't bonded to each other, but lie on opposite sides of one Ga. Its +2 is a form that was reached from a neighbouring charge, 0.19 eV (6% of the gap) under its start, and other members may have such a form uncounted.", "HSE06": 1.08, "DD-r²SCAN": 1.34, "r²SCAN": 0.59}, {"member": "Sc_Ga–N_i", "note": "Its own record has further notes. It's outside the gap in r²SCAN.", "HSE06": 0.52, "DD-r²SCAN": 0.61, "r²SCAN": -0.03}, {"member": "Fe_Ga–N_i", "note": "Its own record has further notes. It's outside the gap in r²SCAN.", "DD-r²SCAN": 0.41, "HISS": 0.54}, {"member": "Ge_Ga–N_i", "note": "Its own record has further notes."}, {"member": "In_Ga–N_i", "note": "It's outside the gap in r²SCAN.", "HISS": 0.51, "r²SCAN": -0.18}, {"member": "Sn_Ga–N_i", "note": "Its own record has further notes.", "HSE06": 1.06, "DD-r²SCAN": 1.32, "HISS": 1.44, "r²SCAN": 0.54}]}, {"quantity": "the mean of the two charges' relaxation energies, in eV", "methods_and_checks": ["DFT, in supercells of 120 to 224 sites, with the screened hybrid HSE06, r²SCAN with 1/ε∞ of exact exchange (DD-r²SCAN), the middle-range hybrid HISS and plain r²SCAN. Each has its own band edges and its own curves, along the line between the two charges' minima. A small v is a vacancy. These missed their lab check: 20 in HSE06, mostly in GaN, were too large by 0.17 eV on average (53% of their mean), as an offset and not a factor, though changes within a host were good to 28%."], "members": [{"member": "N_i", "note": "r²SCAN's rests on an extended curve.", "HSE06": 0.98, "DD-r²SCAN": 0.99, "HISS": 1.17, "r²SCAN": 0.72}, {"member": "H_i–N_i", "note": "Its own record has further notes.", "HSE06": 0.93, "DD-r²SCAN": 0.94, "HISS": 1.14}, {"member": "N_i–N_i", "note": "Its own record has further notes.", "HSE06": 0.86, "DD-r²SCAN": 0.87, "r²SCAN": 0.8}, {"member": "Al_Ga–N_i", "note": "Its own record has further notes. DD-r²SCAN's and r²SCAN's rest on an extended curve.", "HSE06": 1.33, "DD-r²SCAN": 1.37, "HISS": 1.53, "r²SCAN": 1.12}, {"member": "Si_Ga–N_i", "note": "Its own record has further notes.", "HSE06": 0.84, "DD-r²SCAN": 0.87, "HISS": 0.95, "r²SCAN": 0.74}, {"member": "S_N–N_i", "note": "Its own record has further notes. At the charge +2 the two parts aren't bonded to each other, but lie on opposite sides of one Ga. At the charge +1 the two parts aren't bonded to each other, but lie on opposite sides of one Ga. Its +2 is a form that was reached from a neighbouring charge, 0.19 eV (6% of the gap) under its start, and other members may have such a form uncounted.", "DD-r²SCAN": 1.08, "HISS": 1.18}, {"member": "Sc_Ga–N_i", "note": "Its own record has further notes. DD-r²SCAN's and r²SCAN's rest on an extended curve.", "HSE06": 1.33, "DD-r²SCAN": 1.36, "r²SCAN": 1.09}, {"member": "Fe_Ga–N_i", "note": "Its own record has further notes. r²SCAN's rests on an extended curve.", "DD-r²SCAN": 1.01, "HISS": 1.18}, {"member": "Ge_Ga–N_i", "note": "Its own record has further notes."}, {"member": "In_Ga–N_i", "note": "DD-r²SCAN's and r²SCAN's rest on an extended curve.", "HSE06": 0.98, "HISS": 1.17, "r²SCAN": 0.76}, {"member": "Sn_Ga–N_i", "note": "Its own record has further notes.", "HSE06": 1.03, "DD-r²SCAN": 1.07, "HISS": 1.15}]}, {"quantity": "the classical barrier to capturing an electron, in eV, where the level is in the gap and the curves give one under 2.5", "methods_and_checks": ["DFT, in supercells of 120 to 224 sites, with the screened hybrid HSE06, r²SCAN with 1/ε∞ of exact exchange (DD-r²SCAN), the middle-range hybrid HISS and plain r²SCAN. Each has its own band edges and its own curves, along the line between the two charges' minima. A small v is a vacancy. These missed their lab check: half of 16 in HSE06 were 0.12 to 2.3 eV where the measured activation energy is under 0.09, so a high one doesn't show that the real capture is slow."], "members": [{"member": "N_i", "note": "DD-r²SCAN's and HISS's rest on an extended curve."}, {"member": "H_i–N_i", "note": "Its own record has further notes. HSE06's rests on an extended curve."}, {"member": "N_i–N_i", "note": "Its own record has further notes. HSE06's is not found, as the level stops moving."}, {"member": "Al_Ga–N_i", "note": "Its own record has further notes. HSE06's is not found, as the level stops moving."}, {"member": "Si_Ga–N_i", "note": "Its own record has further notes. r²SCAN's rests on an extended curve."}, {"member": "S_N–N_i", "note": "Its own record has further notes. At the charge +2 the two parts aren't bonded to each other, but lie on opposite sides of one Ga. At the charge +1 the two parts aren't bonded to each other, but lie on opposite sides of one Ga. Its +2 is a form that was reached from a neighbouring charge, 0.19 eV (6% of the gap) under its start, and other members may have such a form uncounted."}, {"member": "Sc_Ga–N_i", "note": "Its own record has further notes. HSE06's is not found, as the level stops moving."}, {"member": "Fe_Ga–N_i", "note": "Its own record has further notes. HSE06's is not found, as the level stops moving."}, {"member": "Ge_Ga–N_i", "note": "Its own record has further notes. HSE06's, DD-r²SCAN's, HISS's and r²SCAN's rest on an extended curve."}, {"member": "In_Ga–N_i", "note": "DD-r²SCAN's rests on an extended curve."}, {"member": "Sn_Ga–N_i", "note": "Its own record has further notes. r²SCAN's rests on an extended curve."}]}, {"quantity": "the classical barrier to capturing a hole, in eV, where the level is in the gap and the curves give one under 2.5", "methods_and_checks": ["DFT, in supercells of 120 to 224 sites, with the screened hybrid HSE06, r²SCAN with 1/ε∞ of exact exchange (DD-r²SCAN), the middle-range hybrid HISS and plain r²SCAN. Each has its own band edges and its own curves, along the line between the two charges' minima. A small v is a vacancy. These missed their lab check: half of 16 in HSE06 were 0.12 to 2.3 eV where the measured activation energy is under 0.09, so a high one doesn't show that the real capture is slow."], "members": [{"member": "N_i", "DD-r²SCAN": 0.07, "HISS": 0.07}, {"member": "H_i–N_i", "note": "Its own record has further notes."}, {"member": "N_i–N_i", "note": "Its own record has further notes.", "r²SCAN": 0.05}, {"member": "Al_Ga–N_i", "note": "Its own record has further notes. DD-r²SCAN's rests on an extended curve."}, {"member": "Si_Ga–N_i", "note": "Its own record has further notes.", "HSE06": 0.02, "DD-r²SCAN": 0.07, "HISS": 0.06, "r²SCAN": 0.01}, {"member": "S_N–N_i", "note": "Its own record has further notes. At the charge +2 the two parts aren't bonded to each other, but lie on opposite sides of one Ga. At the charge +1 the two parts aren't bonded to each other, but lie on opposite sides of one Ga. Its +2 is a form that was reached from a neighbouring charge, 0.19 eV (6% of the gap) under its start, and other members may have such a form uncounted.", "HSE06": 0.0, "HISS": 0.03, "r²SCAN": 0.02}, {"member": "Sc_Ga–N_i", "note": "Its own record has further notes. HSE06's, DD-r²SCAN's and HISS's rest on an extended curve.", "DD-r²SCAN": 0.09}, {"member": "Fe_Ga–N_i", "note": "Its own record has further notes.", "DD-r²SCAN": 0.07, "HISS": 0.08}, {"member": "Ge_Ga–N_i", "note": "Its own record has further notes.", "r²SCAN": 0.0}, {"member": "In_Ga–N_i", "DD-r²SCAN": 0.09, "HISS": 0.09}, {"member": "Sn_Ga–N_i", "note": "Its own record has further notes.", "HSE06": 0.0, "DD-r²SCAN": 0.02, "HISS": 0.02}]}]}